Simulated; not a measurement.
{"formula": "Bi4Cu4S9", "space_group": "Pnma", "property": "point defect", "of": {"defect": "Br on S's site", "site": ["S", "4c", 0.0303, 0.25, 0.8842]}, "method": {"name": "DD-RSH-CAM supercell at one k-point, with the atoms held where r²SCAN left them after a search in PBEsol, and corrected for its size", "program": "VASP 6.6.1, with our DFT code for the band gap and the permittivities, our DFT code for the step to the valence-band top, and pydefect 0.10.1 for the correction", "known_error": "Seventeen donors' levels were 0.19 eV from measured ones on average, but the six deeper than 0.1 eV were 0.4 off and the worst 1.7. Any check of this hybrid's levels against measurement, here or in the notes, used r²SCAN's step from the supercell's highest filled level to the valence-band top. None was repeated with the hybrid's own step, which is used here. That step is calculated in our DFT code, and is taken to be the same in VASP."}, "notes": ["Only the nearest neighbours are listed, so longer bonds may be left out.", "A shallow level's depth isn't the hybrid's own, since the model takes its mass and permittivity from the study in r²SCAN.", "The remaining notes are on the crystal's structure and ground state.", "The ground state's band edges weren't searched for again with spin–orbit coupling, so its gap with that may be too wide. The ground state's two gaps alone don't show whether spin–orbit coupling has inverted the bands.", "r²SCAN puts Cu's and Ag's filled d levels too high, so such a compound's gap is typically 0.6 to 1.1 eV too narrow, and can close.", "With spin–orbit coupling a gap in r²SCAN is usually too narrow, unless the bands are inverted, so it needn't be nearer the real one than the gap without."], "caution": "The crystal's structure or ground state is in some doubt; see the notes after the results.", "structure": {"cell": {"a": 31.896, "b": 3.924, "c": 11.616}, "sites": [["Bi", "4c", 0.0275, 0.25, 0.1302], ["Bi", "4c", 0.2205, 0.25, 0.8524], ["Bi", "4c", 0.3918, 0.25, 0.2644], ["Bi", "4c", 0.4097, 0.25, 0.896], ["Cu", "4c", 0.0153, 0.25, 0.5816], ["Cu", "4c", 0.1362, 0.25, 0.1122], ["Cu", "4c", 0.1947, 0.25, 0.5657], ["Cu", "4c", 0.3053, 0.25, 0.6575], ["S", "4c", 0.0203, 0.25, 0.3691], ["S", "4c", 0.0303, 0.25, 0.8842], ["S", "4c", 0.0857, 0.25, 0.6089], ["S", "4c", 0.1435, 0.25, 0.9195], ["S", "4c", 0.154, 0.25, 0.4027], ["S", "4c", 0.1899, 0.25, 0.2473], ["S", "4c", 0.2628, 0.25, 0.5068], ["S", "4c", 0.3165, 0.25, 0.1733], ["S", "4c", 0.4023, 0.25, 0.6683]], "relaxed_in": "r²SCAN", "starting_structure": "a measured one from the Crystallography Open Database"}, "values": {"host_band_gap_eV": 1.73, "stable_charges": [1, 0], "transition_levels": [{"charges": "+1/0", "above_valence_band_eV": 1.73, "below_conduction_band_eV": 0.0, "kind": "shallow donor"}]}, "ground_state": {"method": "r²SCAN", "program": "our DFT code", "energy_above_hull_meV_per_atom": 17, "magnetic_order": "none"}, "notes_on_the_results": {"notes": ["Charges from +1 to −1 were calculated, in a supercell of 204 atoms whose images lie 11.6 Å apart. There, at one mean-value k-point, away from Γ, VASP relaxed 13 defect structures with PBEsol, and then, with r²SCAN, the best at each charge that the defect held. A relaxation stops, often at its first step in the second functional, once it is predicted to gain under 4 meV more in the first or 8 meV in the second, and that gain is counted. One that runs out of steps may have up to 50 meV left. The size correction (after Kumagai and Oba) uses a static permittivity of 22 to 103 by axis. Of three sites it is on the one that is lowest at a charge of +1, by 0.14 and 0.49 eV in PBEsol. Its other charges were started only there, and on another site its levels may differ. Of the nine sites that S has, only three were calculated.", "VASP then ran DD-RSH-CAM on three of the defect's structures and on the perfect cell, with the atoms held. Those are the states that were stable in r²SCAN or might become so, and the hybrid hasn't tested any other charge. The valence-band top is the perfect cell's highest level, moved by DD-RSH-CAM's own step from its k-point to the true top, and the gap of 1.7 eV is DD-RSH-CAM's by our DFT code. These values leave out spin–orbit coupling, which narrows the ground state's gap by 0.48 eV. The step from the perfect cell's highest filled level to the valence-band top is 0.07 eV, by two DD-RSH-CAM runs in our DFT code on r²SCAN's structures: the perfect supercell at its one k-point, and the crystal's own cell on a k-mesh. Having only one k-point shifts that level, usually downwards through the exact exchange, and counting the step from it cancels that error. DD-RSH-CAM's share of exact exchange falls from 100% at short range to 8% at long range, which is the inverse of the crystal's electronic permittivity, and is half way between at 0.4 Å. In our tests DD-RSH-CAM gives Cu₂O its measured gap, but makes those of CuCl, CuBr and CuI 0.5 to 0.8 eV too wide.", "As the Fermi level rises through the gap, the defect's charge goes from +1 to 0. (+1/0) is shallow: no deeper state of its electron was found, and a hydrogen-like model with a calculated band mass of 0.56 free-electron masses binds it by under 0.01 eV. No negative state was found to be stable in the gap (though the crossing (+1/−1) lies only 0.07 eV inside the conduction band).", "Counting from the valence-band top, the study from r²SCAN's energies, in HSE06's gap of 1.5 eV, has (+1/−1) at 1.49 eV. That puts (+1/−1) 0.06 eV below HSE06's conduction-band bottom.", "At a charge of +1, it has 5 Bi at 3.02 to 3.42 Å, 1 Cu at 3.45 Å and 2 S at 3.53 to 3.60 Å, where S had 5 Bi at 2.70 to 3.46 Å, 1 Cu at 3.55 Å and 2 S at 3.64 Å.", "The remaining notes are on the crystal's structure and ground state.", "Learned potentials relaxed some other structures of this formula and put them higher, and DFT didn't calculate them, so one may still be lower."]}, "run_times": {"this_property": ["Our DFT code, r²SCAN DFPT permittivity and Born charges with their ground state (68 atoms, 20 k-points, 88-point k-mesh for the density and further k-points of its own for the field's response): 23 min on 32 vCPUs (Intel Xeon).", "Our DFT code, RPA@r²SCAN dielectric matrix at one q-point with its ground state (68 atoms, 2 k-points, 6,065 empty bands, 100 eV screening cutoff): 78 min on 16 vCPUs (Intel Xeon).", "Our DFT code, DD-RSH-CAM single point (68 atoms, 6 k-points): 22 min on 32 vCPUs (Intel Xeon).", "Our DFT code, DD-RSH-CAM's screened stand-in single point with band energies (68 atoms, 6 k-points, bands at 3 k-points): 29 min on 32 vCPUs (Intel Xeon).", "Our DFT code, r²SCAN single point (68 atoms, 10 k-points): 23 s on 16 vCPUs (AMD EPYC).", "Our DFT code, HSE06 single point with band energies (68 atoms, 6 k-points, bands at 3 k-points): 16 min on 32 vCPUs (Intel Xeon).", "Our DFT code, r²SCAN single point with band energies (68 atoms, 16 k-points, bands at 4 k-points): 26 s on 16 vCPUs (AMD EPYC).", "Our DFT code, r²SCAN DFPT Γ-point phonons, permittivity and Born charges with their ground state (68 atoms, 20 k-points, 88-point k-mesh for the density and further k-points of its own for the field's response): 23 min on 32 vCPUs (AMD EPYC).", "pydefect, finite-size charge corrections, 27 runs: 3 to 26 s each on 4 vCPUs, summing to 3.1 min.", "Our DFT code, DD-RSH-CAM single point of the perfect supercell for the step to the valence-band top (204 atoms, 1 k-point): 9.7 min on 16 vCPUs (Intel Xeon).", "Our DFT code, DD-RSH-CAM single point with band edges for the step to the valence-band top (68 atoms, 21 k-points): 11 min on 16 vCPUs (Intel Xeon).", "Its runs, timed or not, include those on the perfect crystal, and the semilocal search for the defect's structures."]}}